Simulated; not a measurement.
{"formula": "PdGa3Sn", "space_group": "P2_1/m", "property": "plasma frequency and Fermi velocity", "method": {"name": "r²SCAN", "program": "The DFT code and BoltzTraP2 26.3.1", "known_error": "In our tests on 28 metals, its plasma frequencies missed the measured ones by 13% in the median and were mostly too high, most of all in the magnets Fe and FeSn, at 1.7 and 2.6 times the measured."}, "notes": ["BoltzTraP2 interpolated the bands from 2225 irreducible k-points. The sums over the Fermi surface are at 300 K, without spin–orbit coupling. The plasma frequency is Drude's, unscreened. All electrons are taken to have one mean free path λ, which isn't calculated. Correlations that make electrons heavier are left out.", "The remaining notes are on the crystal's structure and ground state.", "r²SCAN puts grey tin, the reference for Sn, about 0.1 eV per atom too far below white tin, the metal (against the real difference in Mehl et al., arXiv:2010.07168). So a metal's formation energy can be about 0.1 eV too high for each Sn atom, as our fit to measured intermetallics also finds, with a wide scatter. That changes its energy above the hull only where elemental Sn is a competing phase."], "values": {"plasma_frequency_eV": 5.82, "rms_fermi_velocity_1e5_m_per_s": 8.72, "resistivity_times_mean_free_path_1e-16_ohm_m2": 13.9, "lowest_plasma_frequency_eV": 4.62, "highest_plasma_frequency_eV": 6.91, "resistivity_times_mean_free_path_along_best_axis_1e-16_ohm_m2": 10.7, "resistivity_times_mean_free_path_along_worst_axis_1e-16_ohm_m2": 19.6}, "structure": {"cell": {"a": 6.345, "b": 3.944, "c": 8.004, "beta": 111.85}, "sites": [["Pd", "2e", 0.0043, 0.25, 0.2513], ["Ga", "2e", 0.1442, 0.25, 0.9822], ["Ga", "2e", 0.1581, 0.25, 0.6043], ["Ga", "2e", 0.5788, 0.25, 0.1513], ["Sn", "2e", 0.6447, 0.25, 0.6504]], "relaxed_in": "r²SCAN", "starting_structure": "a calculated one from the Alexandria database"}, "ground_state": {"method": "r²SCAN", "program": "dft", "energy_above_hull_meV_per_atom": 99, "magnetic_order": "none"}, "notes_on_the_results": {"notes": ["The plasma frequency is 6.91 eV along b, 5.71 at 5° from a and 4.62 at 5° from the normal to the ab plane, with a root mean square of 5.82. On their own k-mesh, these sums have 0.32 states per eV and atom at the Fermi level.", "The resistivity times λ is 10.7 × 10⁻¹⁶ Ω m² along b, 13.9 at 2° from a and 19.6 at 2° from the normal to the ab plane, with a harmonic mean of 13.9."]}, "run_times": {"this_property": ["r²SCAN single point with band energies, 8 runs (10 atoms, 240 k-points): from 15 s (bands at 118 k-points) to 31 s (bands at 1,113 k-points) on 16 vCPUs (AMD EPYC), summing to 3.2 min.", "BoltzTraP2, band interpolation and Boltzmann transport, 4 runs (10 atoms, 9 bands): from 9 s (118 irreducible k-points) to 37 s (2,225 irreducible k-points) on 4 vCPUs (AMD EPYC), summing to 70 s.", "Together these used 57 vCPU-minutes."]}}